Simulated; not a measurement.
{"formula": "MgNi3C", "space_group": "Pm-3m", "property": "sound speeds, the Debye temperature, and rough estimates of the thermal conductivity", "method": {"name": "Christoffel's equation for sound, starting from the crystal as relaxed in optB88-vdW", "program": "VASP 6.6.1", "run_in": "optB88-vdW", "by_quantity": ["Debye temperature, longitudinal speed of sound, transverse speed of sound: optB88-vdW, from the elastic constants"], "in_general": "The elastic constants, from strained cells in the ground state's own method, give the speeds and the Debye temperature. Cahill's model gives the conductivity of a glass, and Slack's formula a rough one for the crystal, with no scattering calculated and the anharmonicity guessed from Poisson's ratio. In our test on 51 measured crystals, with r²SCAN's elastic constants, Slack's was typically off by a factor of 2.6, either way. The ground state's own program gives the stresses. Our own scripts fit the elastic constants to them, and apply the published formulas."}, "values": {"longitudinal_sound_speed_of_a_polycrystal_in_km/s": 6.19, "shear_sound_speed_of_a_polycrystal_in_km/s": 2.83, "Debye_mean_of_the_sound_speeds_in_km/s": 3.09, "highest_sound_speed_in_any_direction_in_km/s": 7.01, "lowest_sound_speed_in_any_direction_in_km/s": 2.2, "acoustic_impedance_of_a_polycrystal_in_MRayl": 39.3, "Debye_temperature_from_the_elastic_constants_in_K": 412, "least_lattice_thermal_conductivity_at_300_K_by_Cahill's_model_in_W/(m_K)": 1.11, "lattice_thermal_conductivity_at_300_K_by_Slack's_formula_in_W/(m_K)": null}, "structure": {"cell": {"a": 3.816}, "sites": [["Mg", "1a", 0, 0, 0], ["Ni", "3c", 0, 0.5, 0.5], ["C", "1b", 0.5, 0.5, 0.5]], "relaxed_in": "optB88-vdW", "starting_structure": "a calculated one from the Materials Project"}, "notes_on_the_results": {"notes": ["Sound, from the elastic constants by VASP's optB88-vdW: in a polycrystal 6.19 km/s lengthwise and 2.83 in shear, from a bulk modulus of 176 GPa, a shear modulus of 51.0 GPa and a density of 6.35 g/cm³. Its acoustic impedance is 39.3 MRayl.", "The three waves' speeds in km/s are 7.01, 2.20 and 2.20 along a. Over all directions they range from 2.20 to 7.01.", "Debye temperature: 412 K, from a mean speed of 3.09 km/s, which is over the single crystal's directions and weights the slowest waves most.", "Cahill's model gives 1.11 W/(m K) at 300 K for the conductivity that its lattice would have as a glass, which is roughly the least that it could have.", "In optB88-vdW it is a metal, whose electrons carry and scatter heat, so Slack's estimate is left out."]}, "run_times": {"this_calculation": ["The learned potential PET-OMat, finite-difference Hessian to precondition DFT's relaxation, 2 runs (5 atoms): 1 s each on 4 vCPUs (AMD EPYC).", "VASP, optB88-vdW relaxation in a fixed cell for the elastic constants, 2 runs (5 atoms, 18×18×18 k-mesh, 1 step): 5.4 to 15 min each on 16 vCPUs.", "Together these used 5.5 vCPU-hours."]}}